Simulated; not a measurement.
{"formula": "Pd2Zn3In", "space_group": "P6/mmm", "property": "orbital make-up of the electronic states", "method": {"name": "r²SCAN, with Löwdin's projections of the states", "program": "our DFT code", "known_error": "In our tests on 61 crystals, our DFT code and VASP agreed within 0.05 eV on a centre and 1 point on a share nine times in ten, but another choice of orbitals often changes a share by 10 to 60% of itself, and typically moves a centre by 0.1 eV, or by 0.3 for an early metal's d and 0.7 for a metal's p."}, "notes": ["Our DFT code projects the states on free atoms' orbitals, made orthogonal by Löwdin's method, and our own script averages over energy, so counts and shares are approximate.", "A shell's centre is the mean energy of the middle 80% of its filled states, over all its element's atoms, and its marks are the means around their 10% and 90% points. Its count includes its share of the bonds, so a formally empty shell has one too.", "In our tests against measurement (in arXiv:1505.05245 and arXiv:2007.11150), r²SCAN put the d states of Zn and Cd 1.6 to 3.2 eV too high.", "Energies are from the Fermi level, and states are counted down to −12 eV, or −17 for Zn 3d, In 5s and In 5p. A shell may have gaps between its marks, so its centre is a mean and needn't be a level. Weight in a distant band can pull a mark far out, and the centre too.", "Densities of states are of both spins, and are converged to about 5%, except beside narrow peaks and in dips. Those at the Fermi level are averaged over about 0.1 eV, so beside a steep edge they take in its tail.", "These states are calculated without spin–orbit coupling, which would split In 5p."], "caution": "Some of these results are doubtful; see the notes after them.", "structure": {"cell": {"a": 5.077, "c": 4.338}, "sites": [["Pd", "2c", "1/3", "2/3", 0], ["Zn", "3g", 0.5, 0, 0.5], ["In", "1a", 0, 0, 0]], "relaxed_in": "r²SCAN", "starting_structure": "a calculated one from the Alexandria database"}, "values": {"filled_shells": {"Pd 4d": {"electrons_per_atom": 9.5, "centre_eV": -3.42, "lower_mark_eV": -5.2, "upper_mark_eV": -1.8}, "Zn 3d": {"electrons_per_atom": 10.0, "centre_eV": -7.81, "lower_mark_eV": -8.4, "upper_mark_eV": -7.2}, "In 5s": {"electrons_per_atom": 1.3, "centre_eV": -6.0, "lower_mark_eV": -8.4, "upper_mark_eV": -2.0}, "In 5p": {"electrons_per_atom": 2.7, "centre_eV": -3.15, "lower_mark_eV": -7.3, "upper_mark_eV": -0.5}}, "states_at_the_fermi_level_per_eV_per_atom": 0.36, "mean_states_per_eV_per_atom_in_ranges_from_the_fermi_level": {"−1.5 to 0 eV": 0.34, "−0.3 to 0 eV": 0.32, "0 to 0.3 eV": 0.37, "0 to 1.5 eV": 0.27}, "shares_at_the_fermi_level_percent": {"In 5p": 26, "Pd 4d": 24, "In 5s": 9, "Zn 3d": 1, "the rest": 40}, "states_at_the_fermi_level_per_eV_per_atom_of_its_element": {"Pd 4d": 0.26, "Zn 3d": 0.008, "In 5s": 0.2, "In 5p": 0.55}}, "ground_state": {"method": "r²SCAN", "program": "our DFT code", "energy_above_hull_meV_per_atom": 100, "magnetic_order": "none"}, "notes_on_the_results": {"notes": ["Within 1.5 eV of the Fermi level the density of states, per eV and atom and averaged over about 0.1 eV, is highest (0.40) at the lower end of that range. Within 1.5 eV of the Fermi level it is lowest (0.22) at +1.10 eV.", "The rest of the states lies in shells that aren't named, such as most elements' outer s, or in no orbital, as between the atoms. At the Fermi level it is so large that the named shells are a poor description. Most metals' empty p shells aren't projected on, so their neighbours' counts and shares take in part of that weight."]}, "run_times": {"this_property": ["Our DFT code, r²SCAN single point with density of states (6 atoms, 8×8×8 k-mesh, 15×15×15 k-mesh for the density of states): 23 s on 4 vCPUs (AMD EPYC)."]}}